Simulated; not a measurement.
{"material": "amorphous Hf₉₂Al₈ oxide", "nominal_atomic_percent": {"Al": 2.7, "Hf": 31.08, "O": 66.22}, "how_its_cells_were_made": "The learned potential PET-MAD-S 1.6 cooled 6 melts of about 100 atoms (starting temperature 4100 to 4500 K) at 91 to 99 K/ps, with its pressure corrected to DFT's, to 45% of their starting temperature, and then to 300 K in a few ps. VASP, in r²SCAN+rVV10 without spin, then relaxed each glass's atoms and volume at 0 K. Springs kept the hot anions from pairing. So fast a quench leaves more disorder than a real glass has, and the composition may really crystallise or unmix.", "cells": 6, "density": {"method": "The volume that VASP's r²SCAN+rVV10 gave after the learned potential's quench.", "known_error": "It was 4% from the measured density (root mean square) in 45 oxide glasses and dense films.", "g_per_cm3": 9.11}, "thermal_conductivity": {"method": "Calculated by the harmonic theory of Allen and Feldman, in r²SCAN+rVV10 without spin, by our plane-wave PAW DFT code. That relaxed each cell's atoms again at its volume, to 0.003 eV/Å, and found its force constants by perturbation theory, at 500 eV and Γ. They were interpolated to 4×4×4 wavevectors, with the long-ranged forces of the Born charges. A mode's diffusivity sums its couplings to the others by the heat flux, and we gave that sum's delta function a Gaussian's standard deviation of 1.1 to 1.2 meV, which is four spacings of the lower half of the modes. The modes have Bose–Einstein statistics, and the structure is frozen at every temperature. Anharmonicity, the long free paths of sound waves, any electrons' heat and a film's interfaces are left out.", "known_error": "It usually reads low, and it failed its check on films. For about 55 bulk oxide glasses at room temperature, it gave a median 0.8 of the measured value, and 0.65 to 1.1 for eight in ten. About a quarter of those were measured as diffusivities, which we multiplied by our own heat capacities. For 19 oxide and nitride films the median was 0.8 too, but that range was 0.5 to 1.6, and it predicted the changes between one laboratory's films no better than assuming none. In–Zn and In–Ga–Zn oxides read 0.45 to 0.75, and no oxide of Hf or Zr could be checked. Other temperatures are nearly unchecked, and the cold values can be much lower still, as Si₃N₄'s was at 100 K.", "numerical_tests": "In tests on three to fourteen oxide cells each, other k-points, a higher cutoff or HSE06 moved the value at 300 K by under 2%. Twice the atoms moved Al₂O₃'s by 2%, and SiO₂'s by −1 ± 8%. VASP's force constants, with our own sum, agreed within 3% in two cells.", "cautions": ["Some of these results are doubtful; see the notes after them."], "at_300_k_w_per_m_k": 0.835, "its_standard_error_over_the_cells": 0.02, "by_cell_at_300_k_w_per_m_k": {"1": 0.789, "2": 0.911, "3": 0.871, "4": 0.794, "5": 0.837, "6": 0.806}, "thermal_diffusivity_at_300_k_mm2_per_s": 0.327, "by_temperature_w_per_m_k": {"100 K": 0.397, "150 K": 0.553, "200 K": 0.676, "250 K": 0.768, "300 K": 0.835, "400 K": 0.919, "500 K": 0.966, "600 K": 0.995}, "notes_on_the_results": {"cautions": ["In cell 6, the Bragg reflections are near or over our limit for a glass, so there may be some crystalline order.", "In cell 2, some interpolated modes away from Γ are imaginary, and are left out."]}}, "minimum_thermal_conductivity": {"method": "Cahill and Pohl's formula, for comparison, with the speeds of sound from Voigt's averages of VASP's r²SCAN+rVV10 elastic constants. For those a learned potential proposed how the ions follow a strain.", "known_error": "For about 75 oxides and nitrides, the value at 300 K was a median 1.0 times the measured one, and 0.7 to 1.6 for eight in ten. Such cells' Young's moduli average about a fifth under the measured ones, so the speeds are probably a tenth low.", "longitudinal_and_transverse_speeds_km_per_s": [4.82, 2.51], "at_300_k_w_per_m_k": 0.93, "at_high_temperature_w_per_m_k": 1.0}, "thermodynamics": {"method": "Our harmonic sums over the same r²SCAN+rVV10 modes of our DFT code, at constant volume.", "known_error": "They weren't checked against measurements. They leave out anharmonicity, expansion, the glass transition and the configurational entropy.", "heat_capacity_j_per_g_k": {"100 K": 0.116, "150 K": 0.173, "200 K": 0.219, "250 K": 0.254, "300 K": 0.28, "400 K": 0.313, "500 K": 0.332, "600 K": 0.343}, "vibrational_entropy_at_300_k_j_per_k_and_mole_of_atoms": 19.9, "zero_point_energy_mev_per_atom": 69.1}, "vibrations": {"method": "Our sums over the same harmonic r²SCAN+rVV10 modes and Allen–Feldman diffusivities of our DFT code, with the cells pooled. A participation ratio is 1 where all atoms share a mode's energy equally.", "known_error": "They weren't checked against measurements. In four cells of various glasses, VASP's wavenumbers agreed within about 5 cm⁻¹ (root mean square). So small a cell describes the lowest band poorly, and overstates a localised mode's participation ratio.", "columns": ["per cent of the modes", "their mean diffusivity in mm²/s", "per cent of the conductivity at 300 K", "their mean participation ratio at Γ", "per cent of the infrared intensity at Γ, by the Born charges of every cell"], "by_wavenumber_per_cm": {"0 to 50": [1.8, 0.769, 5.7, 0.16, 0.2], "50 to 100": [7.9, 0.453, 14.4, 0.23, 0.7], "100 to 150": [10.2, 0.377, 15.1, 0.26, 1.4], "150 to 200": [8.6, 0.321, 10.7, 0.31, 2.4], "200 to 250": [7.8, 0.237, 6.8, 0.33, 6.5], "250 to 300": [6.5, 0.253, 5.9, 0.33, 10.3], "300 to 350": [6.4, 0.286, 6.1, 0.33, 13.9], "350 to 400": [6.7, 0.31, 6.5, 0.34, 15.4], "400 to 450": [7.1, 0.323, 6.6, 0.34, 11.4], "450 to 500": [6.8, 0.316, 5.8, 0.34, 10.6], "500 to 550": [6.9, 0.288, 4.9, 0.33, 8.2], "550 to 600": [5.8, 0.287, 3.7, 0.3, 6.9], "600 to 650": [4.5, 0.284, 2.6, 0.29, 4.3], "650 to 700": [3.8, 0.306, 2.1, 0.28, 2.7], "700 to 750": [3.7, 0.268, 1.6, 0.26, 1.6], "750 to 800": [3.1, 0.205, 0.9, 0.17, 1.7], "800 to 850": [1.8, 0.118, 0.3, 0.1, 1.4], "850 to 900": [0.6, 0.082, 0.1, 0.05, 0.6]}}, "dielectric_response": {"method": "Perturbation theory in r²SCAN+rVV10 by our DFT code, on a shifted 2×2×2 mesh, with the ions' part from the harmonic modes at Γ. One soft mode can dominate that part in a cell, so these are medians over every cell.", "known_error": "These weren't themselves checked against measurements. In 356 oxide cells both constants were a median 2% above those of a method in VASP, whose static constant erred by about 25% against measured oxides. That one was 1.6 to 1.8 times too high for five of nine films with much La or Zr, and only 0.4 to 0.6 of the four highest measured constants, those of Nb₂O₅, SrTa₂O₆, LaLuO₃ and a bismuth borate.", "electronic_dielectric_constant": 4.25, "static_dielectric_constant": 19.3, "mean_born_charges_e": {"Al": 3.17, "Hf": 4.95, "O": -2.45}}, "run_times": ["r²SCAN+rVV10 relaxation, perturbation theory with a field and Allen–Feldman sums in our DFT code, 6 runs (98 to 101 atoms): 765 to 926 s each on 16 vCPUs (AMD EPYC)."]}